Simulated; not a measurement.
{"formula": "Pb2Cu10O4(SeO3)4Cl7", "space_group": "Cm", "property": "magnetic ground state among collinear orders", "method": {"name": "r²SCAN+U+rVV10 (U = 3 eV on Cu)", "program": "dft", "known_error": "It can choose the wrong order, or give one to a crystal that really has none, and on three antiferromagnets of divalent Cu in our tests, r²SCAN with a U made the strongest coupling 1.3 to 1.9 times the measured one. Its competing phases and elements may have used any of our builds. Put on one zero, their energies agreed within 0.13 meV per atom in nine of ten, but about one magnetic run in fifty ended in another state."}, "notes": ["The moments are spins alone, and a site's is that within a sphere whose radius is about 0.4 of its atom's shortest bond.", "A label such as Cu5 counts that element's sites, in the structure's order.", "The values with spin–orbit coupling rest on a further run, with no atom moved and the spins started along c. All the others leave it out.", "In our tests on ten oxides and oxychlorides of divalent Cu, the gap in r²SCAN with a U missed measured ones by 0.4 eV on average, and was from 1.0 too narrow to 0.4 too wide.", "Where Cu is beyond divalent, the gap and the moments can be false: r²SCAN with a U gave both to LaCuO₃, whose films are paramagnetic metals (Wang et al., arXiv:2504.07369, 2025)."], "caution": "Some of these results are doubtful; see the notes after them.", "structure": {"cell": {"a": 18.393, "b": 6.128, "c": 12.702, "beta": 110}, "sites": [["Pb", "2a", 0, 0, 0], ["Pb", "2a", 0.4499, 0, 0.6807], ["Cu", "2a", 0.1506, 0, 0.8787], ["Cu", "2a", 0.2976, 0, 0.8007], ["Cu", "2a", 0.6229, 0, 0.4781], ["Cu", "2a", 0.7237, 0, 0.8385], ["Cu", "2a", 0.7247, 0, 0.3397], ["Cu", "2a", 0.8257, 0, 0.1994], ["Cu", "4b", 0.1761, 0.2398, 0.1149], ["Cu", "4b", 0.2736, 0.2455, 0.5701], ["Se", "2a", 0.1234, 0, 0.6057], ["Se", "2a", 0.3257, 0, 0.0727], ["Se", "2a", 0.542, 0, 0.1824], ["Se", "2a", 0.9063, 0, 0.4973], ["Cl", "2a", 0.0212, 0, 0.7741], ["Cl", "2a", 0.2202, 0, 0.3213], ["Cl", "2a", 0.4273, 0, 0.9043], ["Cl", "2a", 0.5018, 0, 0.4743], ["Cl", "2a", 0.6292, 0, 0.8965], ["Cl", "2a", 0.8181, 0, 0.7797], ["Cl", "2a", 0.9474, 0, 0.2059], ["O", "2a", 0.133, 0, 0.0174], ["O", "2a", 0.1817, 0, 0.7451], ["O", "2a", 0.2668, 0, 0.933], ["O", "2a", 0.3161, 0, 0.6624], ["O", "2a", 0.6115, 0, 0.3105], ["O", "2a", 0.7194, 0, 0.1903], ["O", "2a", 0.7298, 0, 0.4894], ["O", "2a", 0.8377, 0, 0.369], ["O", "4b", 0.071, 0.2862, 0.1193], ["O", "4b", 0.1641, 0.2134, 0.5624], ["O", "4b", 0.2851, 0.2146, 0.1148], ["O", "4b", 0.377, 0.2852, 0.5599]], "relaxed_in": "r²SCAN+U+rVV10 (U = 3 eV on Cu)", "starting_structure": "a measured one from the Crystallography Open Database"}, "values": {"magnetic_order": "ferrimagnetic", "kind_of_order_is_decided_in_this_method": false, "net_moment_μB_per_formula_unit": 3.0, "magnetisation_T": 0.052, "site_moments_μB": {"Cu5": 0.7, "Cu3": -0.68, "Cu6": -0.67, "Cu2": 0.66, "Cu1": -0.65, "Cu7": 0.69, "Cu8": 0.69, "Cl4": -0.04, "Cl7": -0.04, "Cl3": 0.07, "Cl1": -0.06, "O6": 0.11, "O7": 0.1, "O8": 0.03, "O4": 0.21, "O1": 0.04, "O9": 0.05, "O12": 0.05}, "with_spin_orbit": {"sizes_of_spin_moments_μB": {"Cu": {"from": 0.0, "to": 0.69}, "O": {"from": 0.0, "to": 0.21}}, "net_spin_moment_μB_per_formula_unit": 2.99}, "without_it_on_the_same_k_points": {"sizes_of_spin_moments_μB": {"Cu": {"from": 0.0, "to": 0.7}, "O": {"from": 0.0, "to": 0.21}}, "net_spin_moment_μB_per_formula_unit": 3.0}, "list_of_orders": [{"order": "spins opposed in all of the Cu–Cu pairs at 2.96 Å, none at 2.97 Å, 1/7 at 3.16 Å, none at 3.20 Å and half at 6.22 Å", "energy_meV_per_magnetic_atom": -16.0}, {"order": "spins opposed in all of the Cu–Cu pairs at 2.96 Å, none at 2.97 Å, 1/7 at 3.16 Å, none at 3.20 Å and none at 6.22 Å", "energy_meV_per_magnetic_atom": -15.9}, {"order": "the ground state's order (spins opposed in all of the Cu–Cu pairs at 2.96 Å, none at 2.97 Å, 1/7 at 3.16 Å, half at 3.20 Å and none at 6.22 Å)", "energy_meV_per_magnetic_atom": -15.5}, {"order": "spins opposed in all of the Cu–Cu pairs at 2.96 Å, none at 2.97 Å, 1/7 at 3.16 Å, all at 3.20 Å and none at 6.22 Å", "energy_meV_per_magnetic_atom": -15.1}, {"order": "parallel spins", "energy_meV_per_magnetic_atom": 0}]}, "ground_state": {"method": "r²SCAN+U+rVV10", "program": "dft", "energy_above_hull_meV_per_atom": 18}, "notes_on_the_results": {"notes": ["By their coarse meshes of k-points, the list's energies can be several meV off.", "The crystal's relaxation began in space group C2/m with 39 atoms in the primitive cell, and didn't keep that symmetry.", "The magnetic order is undecided, since the lowest states are too close to rank with confidence. One of them has opposed spins and no net moment, and the values are for another. Spins are parallel out to 2.94 Å, and opposed in all of the Cu3–Cu5 pairs at 2.98 Å and in all of the Cu5–Cu6 pairs at 2.98 Å.", "This is the lowest state found from 75 collinear starts. The list's distances and energies, per magnetic atom, are from rougher runs with fewer k-points, on the structure relaxed from parallel spins. With the two compared states relaxed and with the full k-points, this state lies 17.6 meV per magnetic atom below parallel spins. The order that is lowest in the list has no final run to set against this one, so the pattern of the opposed spins is in doubt. The gap depends on the order: in r²SCAN+U+rVV10 and on the same k-points, another state, with opposed spins and no net moment, has a gap that is 0.05 eV wider. The list leaves out further states, from −15.0 up. The atoms that count as magnetic here are 9/10 of the Cu.", "The electrons with a U may settle in several states, and this is the lowest that a search found in this cell."]}}